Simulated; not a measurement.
{"formula": "Y2UAs3", "space_group": "I4/mmm", "property": "Bader charges", "method": {"name": "r²SCAN, with Bader's analysis of the density", "program": "our DFT code", "known_error": "In our tests on over 100 crystals, our DFT code's and VASP's mean charges of an element differed by 0.01 e in the median, and by about 0.3 e at most, in perchlorates, where our DFT code's match a calculation with all the electrons."}, "notes": ["Sites are numbered by element in the order of the structure's list, and are given only where an element's atoms differ by 0.05 e or more.", "A Bader charge is not an oxidation state: in a salt it's usually smaller, and in an alloy it also counts how the atoms share the space.", "Our own script averages the atoms' charges, and gives any maximum of the density on a bond between two like atoms of a non-metal or metalloid to those atoms.", "Electrons between the atoms, as in an electride, count as an atom's unless the density has a maximum there.", "The values leave out spin–orbit coupling.", "The remaining notes are on the crystal's structure and ground state.", "A partly filled 5f shell has several states in r²SCAN, and a calculation can end in one that is up to 0.1 eV per atom above the lowest, with another gap and another ranking of the magnetic orders. In our tests, r²SCAN's volumes for metals with moments on uranium ran from 4% too small to 7% too large.", "DFT can miss strong correlation in the 5f bands of uranium, so the real states at the Fermi level may be quite different.", "r²SCAN can give a metal moments that are too large, or that the real one lacks, and can choose the wrong order."], "caution": "The crystal's structure or ground state is in some doubt; see the notes after the results.", "structure": {"cell": {"a": 4.139, "c": 17.478}, "sites": [["Y", "4e", 0, 0, 0.3326], ["U", "2a", 0, 0, 0], ["As", "2b", 0, 0, 0.5], ["As", "4e", 0, 0, 0.1665]], "relaxed_in": "r²SCAN", "starting_structure": "a calculated one from the Alexandria database"}, "values": {"mean_charges_e": {"Y": 1.81, "U": 1.66, "As": -1.76}, "charges_of_unlike_sites_e": {"As1": -1.68, "As2": -1.8}, "mean_basin_volumes_Å3": {"Y": 15.8, "U": 22.0, "As": 32.0}}, "ground_state": {"method": "r²SCAN", "program": "our DFT code", "energy_above_hull_meV_per_atom": 11, "magnetic_order": "ferromagnetic", "kind_of_order_is_decided_in_this_method": false}, "notes_on_the_results": {"notes": ["The remaining notes are on the crystal's structure and ground state.", "The ground state's moments on uranium are the spins alone, without the orbital moments that spin–orbit coupling brings. The real moments on uranium, and their order, may be quite different, and in many such metals they vanish.", "The magnetic order is undecided, since an order that lay near or below parallel spins in rougher runs has no final run on this structure."]}, "run_times": {"this_property": ["Our DFT code, r²SCAN single point with Bader charges (12 atoms, 288 k-points, spin-polarised): 63 s on 16 vCPUs (Intel Xeon)."]}}